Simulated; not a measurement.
{"formula": "C8H8Ag2N6O11Zn", "space_group": "P-1", "property": "effective masses", "method": {"name": "r²SCAN+rVV10 without spin–orbit coupling or phonons, as the bare bands' conductivity masses, averaged over each edge's carriers at 300 K", "program": "The DFT code and BoltzTraP2 26.3.1"}, "notes": ["A carrier's mass is the harmonic mean over directions.", "The distance to the next band is the least at one k-point, among the states within 0.1 eV of the edge.", "A density-of-states mass gives the effective density of states at 300 K, and can lie under the conductivity mass where a band isn't parabolic.", "Values are capped at 50 mₑ. A heavier mass is only rough, and the interpolation's noise can make it far too light.", "Coordinates of k are in the reciprocal axes of the conventional cell.", "The remaining notes are on the crystal's structure and ground state.", "r²SCAN+rVV10 puts Cu's and Ag's filled d levels too high, so such a compound's gap is typically 0.6 to 1.1 eV too narrow, and can close."], "caution": "Some of these results are doubtful; see the notes after them.", "values": {"electron_mass_mₑ": 17, "electron_masses_by_direction_mₑ": {"at 3° from the normal to the bc plane": 8.5, "at 3° from b": 18, "normal to the ab plane": "over 50"}, "electron_mass_within_layers_mₑ": 36, "electron_density_of_states_mass_mₑ": 8.0, "effective_density_of_conduction_states_at_300_K_per_cm3": 5.7e+20, "conduction_bottom_at": "zone-boundary point k = (0, 0.5, 0.5)", "distance_to_the_next_conduction_band_eV": 0.09, "hole_mass_mₑ": 19, "hole_masses_by_direction_mₑ": {"at 24° from [01−1]": 10, "at 3° from a": 19, "at 6° from [011]": "over 50"}, "hole_mass_within_layers_mₑ": 19, "hole_density_of_states_mass_mₑ": 11, "effective_density_of_valence_states_at_300_K_per_cm3": 9.5e+20, "valence_top_at": "zone-boundary point k = (0.5, 0.5, 0)", "distance_to_the_next_valence_band_eV": 0.0}, "structure": {"cell": {"a": 6.107, "b": 8.546, "c": 14.314, "alpha": 75.07, "beta": 89.92, "gamma": 89.53}, "sites": [["Ag", "2i", 0.1252, 0.07, 0.3923], ["Ag", "2i", 0.2087, 0.4872, 0.7592], ["Zn", "2i", 0.0411, 0.9422, 0.145], ["C", "2i", 0.1711, 0.2802, 0.0652], ["C", "2i", 0.1922, 0.2582, 0.1695], ["C", "2i", 0.2114, 0.4064, 0.984], ["C", "2i", 0.2888, 0.5731, 0.9766], ["C", "2i", 0.3728, 0.4794, 0.3901], ["C", "2i", 0.3835, 0.1566, 0.5868], ["C", "2i", 0.4625, 0.7859, 0.4949], ["C", "2i", 0.4702, 0.6549, 0.5767], ["O", "2i", 0.0436, 0.7653, 0.2686], ["O", "2i", 0.1516, 0.1226, 0.2234], ["O", "2i", 0.1902, 0.4755, 0.4382], ["O", "2i", 0.2009, 0.2326, 0.5808], ["O", "2i", 0.2485, 0.3789, 0.2027], ["O", "2i", 0.2803, 0.9855, 0.8273], ["O", "2i", 0.3136, 0.6666, 0.8951], ["O", "2i", 0.3246, 0.606, 0.0572], ["O", "2i", 0.3578, 0.8809, 0.1138], ["O", "2i", 0.4144, 0.5934, 0.32], ["O", "2i", 0.4402, 0.0391, 0.6536], ["N", "2i", 0.0924, 0.1566, 0.034], ["N", "2i", 0.0877, 0.2013, 0.9391], ["N", "2i", 0.1595, 0.3519, 0.9069], ["N", "2i", 0.1662, 0.7857, 0.5783], ["N", "2i", 0.2714, 0.8624, 0.4984], ["N", "2i", 0.283, 0.66, 0.6262], ["H", "2i", 0.0418, 0.229, 0.6733], ["H", "2i", 0.1858, 0.7112, 0.2893], ["H", "2i", 0.1839, 0.3747, 0.497], ["H", "2i", 0.3007, 0.868, 0.8571], ["H", "2i", 0.3255, 0.0035, 0.7578], ["H", "2i", 0.378, 0.7851, 0.0892], ["H", "2i", 0.4975, 0.9187, 0.1333], ["H", "2i", 0.2833, 0.4791, 0.1443]], "relaxed_in": "r²SCAN+rVV10", "starting_structure": "a measured one from the Crystallography Open Database"}, "ground_state": {"method": "r²SCAN+rVV10", "program": "dft", "energy_above_hull_meV_per_atom": 183, "magnetic_order": "none"}, "notes_on_the_results": {"notes": ["Electrons, whose edge lies at the zone-boundary point k = (0, 0.5, 0.5): 8.52 mₑ at 3° from the normal to the bc plane, 17.8 at 3° from b and 12000 normal to the ab plane, with a harmonic mean of 17.3. Within the layers the mass runs from 17.8 mₑ along b to 12000 normal to the ab plane, with a harmonic mean of 35.5, or 26.2 with the heavier counted as 50. Their density-of-states mass, with all bands and valleys, is 8.05 mₑ. At the edge's own wavevector, the next band lies 0.30 eV higher. Among the states within 0.1 eV of the edge, that vertical distance falls to about 0.09 eV.", "Holes, whose edge lies at the zone-boundary point k = (0.5, 0.5, 0): 10.4 mₑ at 24° from [01−1], 19.1 at 3° from a and 110 at 6° from [011], with a harmonic mean of 19.0. Within the layers the mass runs from 10.4 mₑ at 23° from [01−1] to 110 at 6° from [011], with a harmonic mean of 18.9, or 17.2 with the heavier counted as 50. Their density-of-states mass, with all bands and valleys, is 11.2 mₑ. At the edge's own wavevector, the next band lies 0.09 eV lower. Among the states within 0.1 eV of the edge, that vertical distance falls to zero."], "on_the_method": {"known_error": "We have no test on bands as narrow as its electrons' and holes', whose masses depend strongly on the functional, and whose real carriers often hop as small polarons."}}, "run_times": {"this_property": ["r²SCAN+rVV10 single point with band energies, 4 runs (72 atoms, 18 k-points): from 35 s (bands at 50 k-points) to 3.4 min (bands at 320 k-points) on 16 vCPUs (AMD EPYC), summing to 7.0 min.", "BoltzTraP2, band interpolation and Boltzmann transport (72 atoms, 7 bands, 117 irreducible k-points): 3 s on 4 vCPUs (AMD EPYC).", "Together these used 1.9 vCPU-hours."]}}